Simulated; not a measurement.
{"formula": "CdSiAs2", "space_group": "I-42d", "property": "Bader charges", "method": {"name": "r²SCAN, with Bader's analysis of the density", "program": "our DFT code", "known_error": "In our tests on over 100 crystals, our DFT code's and VASP's mean charges of an element differed by 0.01 e in the median, and by about 0.3 e at most, in perchlorates, where our DFT code's match a calculation with all the electrons."}, "notes": ["A Bader charge is not an oxidation state: in a salt it's usually smaller, and in an alloy it also counts how the atoms share the space.", "Our own script averages the atoms' charges, and gives any maximum of the density on a bond between two like atoms of a non-metal or metalloid to those atoms."], "structure": {"cell": {"a": 5.918, "c": 10.934}, "sites": [["Cd", "4a", 0, 0, 0], ["Si", "4b", 0, 0, 0.5], ["As", "8d", 0.2905, 0.25, 0.125]], "relaxed_in": "r²SCAN", "starting_structure": "a calculated one from the Materials Project"}, "values": {"mean_charges_e": {"Cd": 0.58, "Si": 1.33, "As": -0.96}, "mean_basin_volumes_Å3": {"Cd": 22.5, "Si": 13.7, "As": 29.8}}, "ground_state": {"method": "r²SCAN", "program": "our DFT code", "energy_above_hull_meV_per_atom": 0, "magnetic_order": "none"}, "notes_on_the_results": {"notes": ["The remaining notes are on the crystal's structure and ground state.", "At its size, the gap in r²SCAN is typically 20 to 40% too narrow, by our tests, and can be under half the real one."]}, "run_times": {"this_property": ["Our DFT code, r²SCAN single point with Bader charges (8 atoms, 200 k-points): 15 s on 4 vCPUs (AMD EPYC)."]}}